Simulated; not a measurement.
{"formula": "Mg2TeS", "space_group": "I-42d", "property": "piezoelectric response", "method": {"name": "r²SCAN+rVV10, from the Berry phases and stresses of strained cells, the Born charges and the vibrations at Γ, at 0 K, with the response to a field in r²SCAN", "program": "dft", "known_error": "In our tests of r²SCAN on three crystals like wurtzite, d₃₃ was 2 to 20% from the measured one, and a soft crystal's coefficients, or those whose electrons' and atoms' parts largely cancel, can be much further off."}, "notes": ["The coefficients are the independent ones of one domain, in Voigt's notation, with x along a and y in the plane of a and b. e is for a held strain, and d for a free crystal.", "The values leave out spin–orbit coupling.", "The remaining notes are on the crystal's structure and ground state.", "The gap in r²SCAN+rVV10 is typically 20 to 30% too narrow, by our tests.", "With spin–orbit coupling a gap in r²SCAN+rVV10 is usually too narrow, so it needn't be nearer the real one than the gap without."], "caution": "The crystal's structure or ground state is in some doubt; see the notes after the results.", "structure": {"cell": {"a": 6.052, "c": 11.97}, "sites": [["Mg", "8d", 0.2935, 0.25, 0.125], ["Te", "4a", 0, 0, 0], ["S", "4b", 0, 0, 0.5]], "relaxed_in": "r²SCAN+rVV10", "starting_structure": "a calculated one from the Alexandria database"}, "values": {"largest_longitudinal_e_C_per_m2": 0.27, "largest_longitudinal_d_pC_per_N": 5.5, "largest_shear_d_pC_per_N": 9.8, "size_of_hydrostatic_d_pC_per_N": 0.0, "largest_longitudinal_g_mV_m_per_N": 85.3, "largest_thickness_coupling_k2_percent": 1.4, "largest_shear_thickness_coupling_k2_percent": 3.7, "largest_clamped_film_e31f_C_per_m2": 0.25, "largest_harvesting_figure_GPa": 1.0, "e_C_per_m2": {"e14": -0.25, "e36": -0.22}, "d_pC_per_N": {"d14": -9.8, "d36": -9.2}, "elastic_constants_GPa": {"C11": 60.9, "C12": 42.6, "C13": 42.7, "C33": 60.6, "C44": 25.1, "C66": 23.7}}, "ground_state": {"method": "r²SCAN+rVV10", "program": "dft", "energy_above_hull_meV_per_atom": 55, "magnetic_order": "none"}, "notes_on_the_results": {"notes": ["The longitudinal e is largest in size along (x, y, z) = (0.58, 0.58, 0.58), at −0.27 C/m². Of that, +0.47 comes from the electrons with the atoms held, and −0.74 from the atoms' shifts.", "A plate's most nearly longitudinal thickness vibration has a coupling k² of up to 1.4%, with the plate's normal along (x, y, z) = (0.58, 0.58, 0.57). Along it, the static permittivity with the cell held is 7.1, and the stiffness against stretching is 82 GPa. A shear thickness vibration's k² is up to 3.7%, with the normal along the lattice's [110]. Its motion is along (x, y, z) = (0.00, 0.00, 1.00), with an e of 0.25 C/m² in size and a stiffness at zero field of 25.1 GPa. The static permittivity along that normal is 7.1.", "In a film that its substrate holds in the plane, the transverse coefficient e₃₁,f, which is the charge on its faces for a stretch in the plane, is up to 0.25 C/m² in size, with the film's normal along (x, y, z) = (0.57, 0.57, 0.58). With that normal, e₃₁,f is +0.25 C/m² for a stretch along (x, y, z) = (−0.41, −0.41, 0.81), against +0.24 for one across that. Of the +0.25, −0.42 comes from the electrons with the atoms held, and +0.67 from the atoms' shifts. The harvesting figure e₃₁,f²/ε is up to 1.0 GPa, with the normal along (x, y, z) = (0.57, 0.57, 0.59), where the film's relative permittivity is 7.2.", "In size, the largest longitudinal d is 5.5 pC/N, along (x, y, z) = (0.58, 0.58, 0.58). The largest voltage coefficient g of a plate with electrodes on its faces, which is d over the free crystal's permittivity, both along its normal, is 85.3 mV m/N, along (x, y, z) = (0.58, 0.58, 0.58). The largest shear coefficient of any cut is 9.8 pC/N in size, with the field along a, and the shear in the plane normal to the field. The crystal isn't polar, so an equal pressure on all sides gives no polarisation.", "The remaining notes are on the crystal's structure and ground state.", "Learned potentials relaxed some other structures of this formula and put them higher, and DFT didn't calculate them, so one may still be lower."]}, "run_times": {"this_property": ["r²SCAN+rVV10 finite-difference Γ-point phonons with their ground state (8 atoms, 75 k-points): 27 s on 16 vCPUs (AMD EPYC).", "r²SCAN DFPT permittivity and Born charges with their ground state (8 atoms, 75 k-points, further k-points of its own for the field's response): 27 s on 4 vCPUs (Intel Xeon 6975P-C).", "r²SCAN+rVV10 single point with Berry-phase polarisation, 5 runs (8 atoms, 4×4×4 k-mesh): 31 to 62 s each on 4 vCPUs (AMD EPYC), summing to 3.6 min.", "Together these used 23 vCPU-minutes."]}}